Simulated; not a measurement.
{"formula": "Ca5MgGa2", "space_group": "I4/mcm", "property": "orbital make-up of the electronic states", "method": {"name": "r²SCAN, with Löwdin's projections of the states", "program": "our DFT code", "known_error": "In our tests on 61 crystals, our DFT code and VASP agreed within 0.05 eV on a centre and 1 point on a share nine times in ten, but another choice of orbitals often changes a share by 10 to 60% of itself, and typically moves a centre by 0.1 eV, or by 0.3 for an early metal's d and 0.7 for a metal's p."}, "notes": ["Our DFT code projects the states on free atoms' orbitals, made orthogonal by Löwdin's method, and our own script averages over energy, so counts and shares are approximate."], "caution": "Some of these results are doubtful; see the notes after them.", "values": {"filled_shells": null, "shares_at_the_fermi_level_percent": null}, "structure": {"cell": {"a": 8.151, "c": 15.279}, "sites": [["Ca", "4c", 0, 0, 0], ["Ca", "16l", 0.1716, 0.6716, 0.1352], ["Mg", "4a", 0, 0, 0.25], ["Ga", "8h", 0.3865, 0.8865, 0]], "relaxed_in": "r²SCAN", "starting_structure": "a calculated one from the Alexandria database"}, "ground_state": {"method": "r²SCAN", "program": "our DFT code", "energy_above_hull_meV_per_atom": 37, "magnetic_order": "ferromagnetic", "kind_of_order_is_decided_in_this_method": false}, "notes_on_the_results": {"notes": ["A run for this analysis departs from the ground state's: a moment differs by 0.28 μB. So one of the two isn't converged, or they are in different states. For that reason its figures, which follow, don't count as the crystal's values. Filled states per atom, of the shells that this analysis covers, with their centre, and in brackets their mean energies around the 10% and the 90% mark: Ga 4s, 1.6 electrons at −5.78 eV (−7.27 to −2.56); Ga 4p, 3.3 electrons at −1.28 eV (−3.65 to −0.24). Energies are from the Fermi level, and states are counted down to −17 eV. A shell may have gaps between its marks, and a little weight in a distant band can pull either one far out.", "A run for this analysis departs from the ground state's: a moment differs by 0.28 μB. So one of the two isn't converged, or they are in different states. For that reason its figures, which follow, don't count as the crystal's values. States at the Fermi level, per eV and per atom of each element: Ca 3d 0.702, Ga 4s 0.013 and Ga 4p 1.130. So the states there are 45% Ca 3d, 29% Ga 4p and 25% in other orbitals. The d shell of Ca is wide enough to take in part of its neighbours' states, so its share can be too high. All the states, of both spins, per eV and atom: 0.968 at the Fermi level. Below it they average 0.801 over 0.3 eV and 0.665 over 1.5 eV, and above it 0.928 and 0.745. Within 1.5 eV of the Fermi level, and averaged over about 0.1 eV, that density is highest (1.34) at the upper end of that range. It is lowest (0.38) at the lower end of that range.", "The remaining notes are on the crystal's structure and ground state.", "The magnetic order is undecided, since no order with opposed spins was tried. DFT often gives a metal weak moments that the real one lacks, so this one's may not be real."]}, "run_times": {"this_property": ["Our DFT code, r²SCAN single point with density of states, 6 runs (16 atoms, 9×9×9 k-mesh for the density of states, spin-polarised): from 99 s (5×5×5 k-mesh) to 5.1 min (8×8×8 k-mesh) on 16 vCPUs (AMD EPYC), summing to 17 min.", "Our DFT code, r²SCAN single point with density of states, 2 runs (16 atoms, 8×8×8 k-mesh, 9×9×9 k-mesh for the density of states, spin-polarised): 2.2 to 2.8 min each on 32 vCPUs (AMD EPYC).", "Together these used 7.3 vCPU-hours.", "Of these, the runs added for the analysis of the shells (methods run: r²SCAN) used 3.5 vCPU-hours.", "Of these, the runs added for the analysis of the Fermi level (methods run: r²SCAN) used 3.8 vCPU-hours.", "A calculation may also rest on runs that weren't added for it."]}}